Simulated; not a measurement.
{"formula": "ZrPt", "space_group": "Cmcm", "property": "electron–phonon coupling and superconductivity", "method": {"name": "An attempt at harmonic phonons and their coupling to the electrons by linear response in r²SCAN, without spin–orbit coupling", "program": "dft", "known_error": "In our tests, several metals that have been made had an imaginary phonon in PBEsol, and of the 48 that didn't, three had one in r²SCAN."}, "values": {"electron_phonon_coupling_lambda": null, "superconducting_temperature_K": null}, "structure": {"cell": {"a": 3.441, "b": 10.397, "c": 4.28}, "sites": [["Zr", "4c", 0, 0.1411, 0.25], ["Pt", "4c", 0, 0.4077, 0.25]], "relaxed_in": "r²SCAN", "starting_structure": "a calculated one from the Materials Project"}, "ground_state": {"method": "r²SCAN", "program": "dft", "energy_above_hull_meV_per_atom": 0, "magnetic_order": "none"}, "notes_on_the_results": {"notes": ["No value is given. In r²SCAN it has an imaginary harmonic phonon, of 2.2i meV at q = (0.5, 0.5, 0.5) in the reciprocal axes of the cell that is given. The crystal may distort, or be held by its atoms' own motion, or the functional may be wrong. A mode this small can also come from too few k-points. Over the two modes of that frequency, Pt has 57% of the atoms' mean square displacement and Zr 43%. That displacement is 58% along a and 41% along c. Of the mean square motion between Pt and its nearest neighbours (Zr and Pt), 4% is along the bonds and the rest across them. The interpolated phonons have a larger imaginary one, of 3.3i meV at q = (0.46, 0, 0.46) in the reciprocal axes of the cell that is given, which may be a real instability or the interpolation's fault. There were 2 runs, in which the phonons' mesh, the k-points and the Fermi surface's mesh stood for supercells of the following widths. At 13, 39 and 103 Å, some phonons came out imaginary between the calculated wavevectors. At 15, 29 and 117 Å, a calculated phonon was imaginary, at 2.2i meV. Spin–orbit coupling is left out, which may matter with Pt."]}, "run_times": {"this_property": ["r²SCAN single point (4 atoms, 144 k-points): 7 s on 4 vCPUs (AMD EPYC).", "r²SCAN relaxation (4 atoms, 480 k-points, 5 steps): 14 s on 4 vCPUs (AMD EPYC).", "r²SCAN relaxation (4 atoms, 3,000 k-points, 6 steps): 17 s on 16 vCPUs (AMD EPYC).", "r²SCAN DFPT electron–phonon coupling with its ground state, Boltzmann resistivity and Eliashberg equations, stopped early after an imaginary phonon, 2 runs (4 atoms, 36-point q-mesh): 8.0 min (288 k-points) and 36 min (972 k-points) on 60 vCPUs (AMD EPYC).", "Together these used 44 vCPU-hours."]}}